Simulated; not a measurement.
{"formula": "TlPb5Cl11", "space_group": "C2/m", "property": "orbital make-up of the electronic states", "method": {"name": "r²SCAN+rVV10, with Löwdin's projections of the states", "program": "our DFT code", "known_error": "In our tests on 61 crystals, our DFT code and VASP agreed within 0.05 eV on a centre and 1 point on a share nine times in ten, but another choice of orbitals often changes a share by 10 to 60% of itself, and typically moves a centre by 0.1 eV, or by 0.3 for an early metal's d and 0.7 for a metal's p."}, "notes": ["Our DFT code projects the states on free atoms' orbitals, made orthogonal by Löwdin's method, and our own script averages over energy, so counts and shares are approximate.", "A shell's centre is the mean energy of the middle 80% of its filled states, over all its element's atoms, and its marks are the means around their 10% and 90% points. Its count includes its share of the bonds, so a formally empty shell has one too.", "Energies are from the valence-band top, and states are counted down to −17 eV. A shell may have gaps between its marks, so its centre is a mean and needn't be a level. Weight in a distant band can pull a mark far out, and the centre too.", "The shares of the highest filled and the lowest empty state are means over any states that are degenerate with them. Those within 0.3 eV can differ, since a flatter band nearby can outweigh that state.", "The rest of the states lies in shells that aren't named, such as most elements' outer s, or in no orbital, as between the atoms.", "These states are calculated without spin–orbit coupling, which would split Pb 6p and Tl 6p.", "The remaining notes are on the crystal's structure and ground state.", "Without spin–orbit coupling, the gap in r²SCAN+rVV10 of a halide of Tl or Pb is typically about 10% too narrow.", "With spin–orbit coupling a gap in r²SCAN+rVV10 is usually too narrow, so it needn't be nearer the real one than the gap without."], "values": {"filled_shells": {"Tl 6s": {"electrons_per_atom": 2.0, "centre_eV": -3.74, "lower_mark_eV": -4.3, "upper_mark_eV": -1.3}, "Tl 6p": {"electrons_per_atom": 0.6, "centre_eV": null, "lower_mark_eV": null, "upper_mark_eV": -1.3}, "Pb 6s": {"electrons_per_atom": 2.0, "centre_eV": -5.98, "lower_mark_eV": -7.6, "upper_mark_eV": -0.5}, "Pb 6p": {"electrons_per_atom": 1.2, "centre_eV": null, "lower_mark_eV": null, "upper_mark_eV": -1.7}, "Cl 3p": {"electrons_per_atom": 5.5, "centre_eV": -1.76, "lower_mark_eV": -3.5, "upper_mark_eV": -0.6}}, "shares_within_0.3_eV_of_the_valence_band_top_percent": {"Cl 3p": 80, "Pb 6s": 18, "Pb 6p": 1, "the rest": 1}, "shares_within_0.3_eV_of_the_conduction_band_bottom_percent": {"Pb 6p": 51, "Tl 6p": 29, "Cl 3p": 8, "Pb 6s": 2, "the rest": 10}, "shares_of_the_highest_filled_state_percent": {"Cl 3p": 76, "Pb 6s": 23, "Pb 6p": 1}, "shares_of_the_lowest_empty_state_percent": {"Pb 6p": 55, "Tl 6p": 29, "Cl 3p": 3, "Pb 6s": 3, "the rest": 11}}, "structure": {"cell": {"a": 11.235, "b": 13.002, "c": 7.212, "beta": 109.91}, "sites": [["Tl", "2a", 0, 0, 0], ["Pb", "2b", 0, 0.5, 0], ["Pb", "8j", 0.1836, 0.1791, 0.6971], ["Cl", "2c", 0, 0, 0.5], ["Cl", "4i", 0.3189, 0, 0.613], ["Cl", "8j", 0.0835, 0.228, 0.2788], ["Cl", "8j", 0.1937, 0.376, 0.9053]], "relaxed_in": "r²SCAN+rVV10", "starting_structure": "a calculated one from the Alexandria database"}, "ground_state": {"method": "r²SCAN+rVV10", "program": "our DFT code", "energy_above_hull_meV_per_atom": 97, "magnetic_order": "none"}, "notes_on_the_results": {"notes": ["Part of Tl 6p lies far down, among the s bands, which pull its lower mark down to −14.3 eV, and can pull its centre too, which comes out at −4.46 eV, so neither is given as a value.", "Part of Pb 6p lies far down, among the s bands, which pull its lower mark down to −14.2 eV, and can pull its centre too, which comes out at −4.48 eV, so neither is given as a value."]}, "run_times": {"this_property": ["Our DFT code, r²SCAN+rVV10 single point with density of states (17 atoms, 36 k-points, 392-point k-mesh for the density of states): 56 s on 16 vCPUs (Intel Xeon)."]}}